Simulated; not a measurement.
{"formula": "Ba3U2NpO9", "space_group": "P-3m1", "property": "relaxed structure and formation energy", "method": {"name": "r²SCAN+U (U = 1 eV on uranium and 1 eV on Np)", "program": "dft", "known_error": "On 18 oxides and halides of Np and Pu in our tests, each left out of the fit of its elements' energies, it missed measured formation enthalpies by 0.04 eV per atom on average, but, partly against estimated enthalpies, it put some halides 0.05 to 0.27 too low."}, "notes": ["A learned potential took the relaxation's first steps, and DFT finished it. No distortion of lower symmetry was looked for, except any that an order of spins or orbitals brings, so the crystal may be unstable against one.", "The values with spin–orbit coupling rest on a further run, with no atom moved and the spins started along c. All the others leave it out.", "The hull is built from a list of measured and predicted phases of these elements, in the same method. Most of those were relaxed by a learned potential and then loosely by DFT, which in a few left the potential's cell as it was.", "The energies of the metals with a U, and of O₂, F₂ and Cl₂, each have a shift that is fitted to measured formation enthalpies.", "A label such as Ba1 counts that element's sites, in the structure's order.", "The formation energy is relative to bcc Ba, uranium's fitted energy, Np's fitted energy and O₂'s fitted energy.", "Our list of phases has no other structure of this formula, so none was compared.", "The moments on uranium and neptunium are the spins alone, without the orbital moment, which opposes the spin and is usually as large or larger. The real moments on uranium and neptunium, and their order, may be quite different, or they may vanish.", "Uranium and neptunium have no stable isotopes, so this crystal is radioactive.", "Its two gaps alone don't show whether spin–orbit coupling has inverted the bands.", "The formation energy isn't corrected for spin–orbit coupling.", "In our tests on UO₂, CeO₂ and CeF₃, the gap in r²SCAN+U was about 1 to 3 eV too narrow (against the measured gaps in Chen and Kaltsoyannis, J. Phys. Chem. C 126, 11426, 2022; Lukens et al., Chemical Science, 2023; and Itoh et al., Journal of Luminescence, 2009).", "With spin–orbit coupling a gap in r²SCAN+U is usually too narrow, unless the bands are inverted, so it needn't be nearer the real one than the gap without.", "r²SCAN+U can choose the wrong magnetic order, or give one to a crystal that really has none."], "caution": "Some of these results are doubtful; see the notes after them.", "structure": {"cell": {"a": 6.291, "c": 7.761}, "sites": [["Ba", "1a", 0, 0, 0], ["Ba", "2d", "1/3", "2/3", 0.3359], ["U", "2d", "1/3", "2/3", 0.8325], ["Np", "1b", 0, 0, 0.5], ["O", "3e", 0.5, 0, 0], ["O", "6i", 0.167, 0.833, 0.6646]], "relaxed_in": "r²SCAN+U (U = 1 eV on uranium and 1 eV on Np)", "before_relaxation": {"source": "a calculated one from the Alexandria database", "space_group": "P-3m1", "cell": {"a": 6.295, "c": 7.711}, "sites": [["Ba", "1a", 0, 0, 0], ["Ba", "2d", "1/3", "2/3", 0.3383], ["U", "2d", "1/3", "2/3", 0.8333], ["Np", "1b", 0, 0, 0.5], ["O", "3e", 0.5, 0, 0], ["O", "6i", 0.169, 0.831, 0.6688]]}}, "values": {"formation_energy_eV_per_atom": -3.392, "energy_above_hull_meV_per_atom": 49, "band_gap_eV": 0.63, "gap_is_direct": false, "least_direct_gap_eV": 0.65, "density_g_per_cm3": 7.92, "volume_Å3_per_atom": 17.73, "magnetic_order": "ferromagnetic", "kind_of_order_is_decided_in_this_method": true, "net_moment_μB_per_formula_unit": 7.0, "band_gap_with_spin_orbit_eV": 0.38, "dimensions_of_bonding": 3, "is_polar": false, "nearest_neighbours_Å": {"Np–O": 2.22, "U–O": 2.23, "Ba–O": 3.13}, "neighbours": {"Ba1": "12 O (6 at 3.15 and 6 at 3.18 Å) [BaO₁₂ cuboctahedron]", "Ba2": "12 O (3 at 3.13, 6 at 3.15 and 3 at 3.18 Å) [BaO₁₂ cuboctahedron]", "U": "6 O at 2.23 Å [UO₆ octahedron]", "Np": "6 O at 2.22 Å [NpO₆ octahedron]", "O1": "2 U at 2.23 Å (180° apart) and 4 Ba (2 at 3.15 and 2 at 3.18 Å)", "O2": "1 Np at 2.22 Å, 1 U at 2.23 Å and 4 Ba (1 at 3.13, 2 at 3.15 and 1 at 3.18 Å)"}, "shortest_distances_of_other_pairs_Å": {"Ba–Np": 3.85, "Ba–U": 3.85}, "lowest_mixture_of_other_formulas": [{"formula": "BaUO3", "space_group": "Pnma", "share_of_atoms": 0.667, "formation_energy_eV_per_atom": -3.439, "structure_is_from": "the Materials Project"}, {"formula": "BaNpO3", "space_group": "Pnma", "share_of_atoms": 0.333, "formation_energy_eV_per_atom": -3.444, "structure_is_by_analogy": true}], "energy_above_that_mixture_meV_per_atom": 49}, "notes_on_the_results": {"notes": ["Through its 12 O, Ba1 shares faces with 6 Ba, 6 U and 2 Np, and corners with 12 Ba. Through its 12 O, Ba2 shares faces with 6 Ba, 5 U and 3 Np, and corners with 12 Ba. Through its 6 O, U shares faces with 8 Ba, and corners with 3 U (U–O–U 180°) and 3 Np. Through its 6 O, Np shares faces with 8 Ba, and corners with 6 U.", "The gap depends on the magnetic order: on the k-points of the final runs in r²SCAN+U, an order with opposed spins at +1.2 meV per U or Np atom has a gap about 0.3 eV wider than the given order's.", "Occupations of the f shells' natural orbitals, out of 1 for each spin, with U = 1 eV on Np and 1 eV on uranium: U, majority 0.98 × 2, 0.14 × 2, 0.10, 0.05 × 2 and minority 0.11 × 2, 0.10, 0.05 × 2, 0.04, 0.00; Np, majority 0.99 × 3, 0.15 × 3, 0.00 and minority 0.11 × 3, 0.04 × 3, 0.00. These 5f orbitals are found without spin–orbit coupling, which would mix them, so the real states are combinations of them.", "The electrons with a U may settle in several states, and this is the lowest that a search found in this cell.", "The band gap is indirect, from Γ to A. Both edges of the gap belong to the majority spin. The least direct gap within one spin lies at A."]}, "run_times": {"relaxation_and_ground_state": ["The learned potential PET-OMat, first guess at the structure, which DFT may not use (15 atoms): 7 s on 4 vCPUs (Intel Xeon).", "r²SCAN+U single point, 10 runs (15 atoms): from 34 s (18 k-points, spin-polarised, light settings) to 2.5 min (144 k-points, spin-polarised) on 4 vCPUs (Intel Xeon), summing to 14 min.", "r²SCAN+U single point, 7 runs (30 atoms, spin-polarised): from 25 s (32 k-points, light settings) to 97 s (72 k-points) on 16 vCPUs, summing to 6.2 min.", "r²SCAN+U search for the lowest filling of the orbitals, 2 runs (15 atoms, 18 k-points, spin-polarised, light settings): 37 s to 1.9 min each on 4 vCPUs (Intel Xeon).", "r²SCAN+U relaxation (15 atoms, 100 k-points, spin-polarised, 8 steps): 2.9 min on 16 vCPUs (Intel Xeon).", "r²SCAN+U single point with band energies, 2 runs (15 atoms, 144 k-points, spin-polarised): 41 s (bands at 14 k-points) and 60 s (bands at 84 k-points) on 16 vCPUs (Intel Xeon).", "r²SCAN+U single point with band energies (15 atoms, 4×4×4 k-mesh, bands at 15 k-points, spin-polarised): 1.8 min on 4 vCPUs (Intel Xeon).", "r²SCAN+U+SOC single point with band energies, 2 runs (15 atoms, 4×4×4 k-mesh): 3.1 min (bands at 15 k-points) and 4.9 min (with a search for the band edges over many further k-points) on 16 vCPUs (Intel Xeon).", "Together these used 6.2 vCPU-hours."]}}